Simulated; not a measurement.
{"formula": "Pd3Be", "space_group": "Cmcm", "property": "relaxed structure and formation energy", "method": {"name": "r²SCAN", "program": "dft", "known_error": "On alloys and other crystals with few anions or none in our tests, it missed measured formation enthalpies by 0.05 eV per atom and volumes by 1.5% on average. Its competing phases and elements may have used one too. Put on one zero, their energies agreed within 0.13 meV per atom in nine of ten, but about one magnetic run in fifty ended in another state."}, "notes": ["A learned potential took the relaxation's first steps, and DFT finished it. No distortion of lower symmetry was looked for, except any that an order of spins or orbitals brings, so the crystal may be unstable against one.", "The hull is built from a list of measured and predicted phases of these elements, in the same method. Most of those were relaxed by a learned potential and then loosely by DFT, which in a few left the potential's cell as it was.", "In our tests the cohesive energies of 22 transition metals missed by 0.4 eV per atom on average, and a compound carries its elements' errors in proportion.", "The states at the Fermi level are averaged over about 0.1 eV.", "A label such as Pd1 counts that element's sites, in the structure's order.", "The formation energy is relative to fcc Pd (ferromagnetic in r²SCAN, unlike the real metal; the moments lower it by about 10 meV per atom) and hcp Be."], "structure": {"cell": {"a": 2.871, "b": 9.532, "c": 7.64}, "sites": [["Pd", "4c", 0, 0.069, 0.25], ["Pd", "8f", 0, 0.3638, 0.0615], ["Be", "4c", 0, 0.7554, 0.25]], "relaxed_in": "r²SCAN", "before_relaxation": {"source": "a calculated one from the Materials Project", "space_group": "Cmcm", "cell": {"a": 2.854, "b": 9.643, "c": 7.632}, "sites": [["Pd", "4c", 0, 0.0668, 0.25], ["Pd", "8f", 0, 0.3638, 0.0606], ["Be", "4c", 0, 0.7532, 0.25]]}}, "values": {"formation_energy_eV_per_atom": -0.382, "energy_above_hull_meV_per_atom": 5, "cohesive_energy_eV_per_atom": 4.41, "band_gap_eV": 0.0, "states_at_fermi_level_per_eV_per_atom": 0.3, "unenhanced_sommerfeld_coefficient_mJ_per_K2_per_mol_of_atoms": 0.72, "density_g_per_cm3": 10.43, "volume_Å3_per_atom": 13.07, "magnetic_order": "none", "dimensions_of_bonding": 3, "is_polar": false, "nearest_neighbours_Å": {"Pd–Be": 2.28}, "neighbours": {"Pd1": "2 Be at 2.28 Å (78° apart) and 10 Pd (4 at 2.82, 4 at 2.85 and 2 at 2.87 Å)", "Pd2": "3 Be (2 at 2.28 and 1 at 2.64 Å, the nearest two 78° apart) and 10 Pd at 2.76 to 2.88 Å", "Be": "8 Pd (6 at 2.28 and 2 at 2.64 Å)"}, "shortest_distances_of_other_pairs_Å": {"Be–Be": 2.87}, "lowest_mixture_of_other_formulas": [{"formula": "Pd2Be", "space_group": "I4/mmm", "share_of_atoms": 0.75, "formation_energy_eV_per_atom": -0.495, "structure_is_from": "the Materials Project"}, {"formula": "Pd", "share_of_atoms": 0.25}], "energy_above_that_mixture_meV_per_atom": -11}, "notes_on_the_results": {"notes": ["The crystal lies 5 meV per atom above another structure of this formula, one from our own calculations in space group P4/mmm. That structure has a formation energy of −0.388 eV per atom and 13.0 Å³ per atom, and is listed with 4 atoms in its primitive cell. On its own mesh of k-points, that structure's gap is zero in r²SCAN.", "The relaxed crystal is itself among the listed phases, one from the Materials Project, and the Materials Project or the COD lists a sample in its space group.", "No lower state came from starting with parallel spins."]}, "run_times": {"relaxation_and_ground_state": ["r²SCAN single point, 5 runs (8 atoms): from 6 s (288 k-points, light settings) to 17 s (288 k-points, spin-polarised, light settings) on 4 vCPUs (AMD EPYC), summing to 64 s.", "r²SCAN relaxation (8 atoms, 432 k-points, 9 steps): 12 s on 16 vCPUs (AMD EPYC).", "r²SCAN single point with band energies (8 atoms, 432 k-points, bands at 355 k-points): 11 s on 16 vCPUs (AMD EPYC).", "Together these used 10 vCPU-minutes."]}}